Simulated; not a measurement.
{"formula": "Sc4Rh3Ga", "space_group": "P4/mmm", "property": "relaxed structure and formation energy", "method": {"name": "r²SCAN", "program": "dft", "known_error": "On alloys and other crystals with few anions or none in our tests, it missed measured formation enthalpies by 0.05 eV per atom and volumes by 1.5% on average. Its competing phases and elements may have used any of our builds. Put on one zero, their energies agreed within 0.13 meV per atom in nine of ten, but about one magnetic run in fifty ended in another state."}, "notes": ["A learned potential took the relaxation's first steps, and DFT finished it. No distortion of lower symmetry was looked for, except any that an order of spins or orbitals brings, so the crystal may be unstable against one.", "The hull is built from a list of measured and predicted phases of these elements, in the same method. Most of those were relaxed by a learned potential and then loosely by DFT, which in a few left the potential's cell as it was.", "In our tests the cohesive energies of 22 transition metals missed by 0.4 eV per atom on average, and a compound carries its elements' errors in proportion.", "The states at the Fermi level are averaged over about 0.1 eV.", "A label such as Sc1 counts that element's sites, in the structure's order.", "The formation energy is relative to hcp Sc (ferromagnetic in r²SCAN, unlike the real metal; the moments lower that metal by about 40 meV per Sc atom), fcc Rh and α-Ga.", "Our list of phases has no other structure of this formula, so none was compared."], "structure": {"cell": {"a": 3.231, "c": 13.092}, "sites": [["Sc", "2g", 0, 0, 0.1223], ["Sc", "2g", 0, 0, 0.3657], ["Rh", "1c", 0.5, 0.5, 0], ["Rh", "2h", 0.5, 0.5, 0.2465], ["Ga", "1d", 0.5, 0.5, 0.5]], "relaxed_in": "r²SCAN", "before_relaxation": {"source": "a calculated one from the Alexandria database", "space_group": "P4/mmm", "cell": {"a": 3.263, "c": 13.053}, "sites": [["Sc", "2g", 0, 0, 0.1227], ["Sc", "2g", 0, 0, 0.3656], ["Rh", "1c", 0.5, 0.5, 0], ["Rh", "2h", 0.5, 0.5, 0.2471], ["Ga", "1d", 0.5, 0.5, 0.5]]}}, "values": {"formation_energy_eV_per_atom": -0.966, "energy_above_hull_meV_per_atom": 11, "cohesive_energy_eV_per_atom": 5.37, "band_gap_eV": 0.0, "states_at_fermi_level_per_eV_per_atom": 0.34, "unenhanced_sommerfeld_coefficient_mJ_per_K2_per_mol_of_atoms": 0.8, "density_g_per_cm3": 6.78, "volume_Å3_per_atom": 17.09, "magnetic_order": "none", "dimensions_of_bonding": 3, "is_polar": false, "nearest_neighbours_Å": {"Sc–Rh": 2.77, "Sc–Ga": 2.88}, "neighbours": {"Sc1": "8 Rh (4 at 2.79 and 4 at 2.80 Å) and 6 Sc (1 at 3.19, 1 at 3.20 and 4 at 3.23 Å)", "Sc2": "4 Rh at 2.77 Å, 4 Ga at 2.88 Å and 6 Sc (1 at 3.19, 4 at 3.23 and 1 at 3.52 Å)", "Rh1": "8 Sc at 2.79 Å and 6 Rh at 3.23 Å", "Rh2": "8 Sc (4 at 2.77 and 4 at 2.80 Å), 5 Rh at 3.23 Å and 1 Ga at 3.32 Å", "Ga": "8 Sc at 2.88 Å, 4 Ga at 3.23 Å and 2 Rh at 3.32 Å"}, "lowest_mixture_of_other_formulas": [{"formula": "ScRh", "space_group": "Pm-3m", "share_of_atoms": 0.75, "formation_energy_eV_per_atom": -1.075, "structure_is_from": "the Materials Project"}, {"formula": "ScGa", "space_group": "Cmcm", "share_of_atoms": 0.25, "formation_energy_eV_per_atom": -0.683, "structure_is_from": "the Materials Project"}], "energy_above_that_mixture_meV_per_atom": 11}, "notes_on_the_results": {"notes": ["The relaxed crystal is itself among the listed phases, one from Alexandria.", "No lower state came from starting with parallel spins."]}, "run_times": {"relaxation_and_ground_state": ["The learned potential PET-MAD, first guess at the structure, which DFT may not use (8 atoms): 13 s on 4 vCPUs (AMD EPYC).", "r²SCAN single point, 5 runs (8 atoms): from 7 s (256 k-points, light settings) to 16 s (676 k-points) on 4 vCPUs (AMD EPYC), summing to 65 s.", "r²SCAN relaxation (8 atoms, 256 k-points, 5 steps): 36 s on 4 vCPUs (AMD EPYC).", "r²SCAN single point with band energies (8 atoms, 324 k-points, bands at 175 k-points): 17 s on 4 vCPUs (AMD EPYC).", "Together these used 8.7 vCPU-minutes."]}}